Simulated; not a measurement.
{"formula": "CuFeS2", "space_group": "I-42d", "property": "electric field gradients and quadrupole couplings", "method": {"name": "r²SCAN", "program": "dft", "known_error": "In our tests on 74 crystals, none a known magnet or with a U, 83 quadrupole couplings lay typically 10% from the measured ones, but small ones can be far off, and in four salts with nearly degenerate d orbitals Fe's Mössbauer splittings were mostly 1.6 to 3 times too large."}, "notes": ["The gradients are for atoms at rest. Vzz is the tensor's principal value of largest size. A coupling is the size of eQVzz/h, for the isotope's tabulated quadrupole moment Q (Stone, IAEA, INDC(NDS)-0833, 2021).", "The gradients are those of the magnetic state, whose order, uneven filling of the orbitals or slight distortion can give a site a gradient or an asymmetry that the structure's symmetry forbids. Where it makes a site's atoms differ, the largest is given. An NQR line leaves out the hyperfine field of that order, which would split it.", "The remaining notes are on the crystal's structure and ground state.", "r²SCAN's large moments can open a gap in a chalcogenide or pnictide of Fe, Co or Ni that is really a metal, as FeSe is, though a real gap may also be over twice as wide.", "r²SCAN can choose the wrong magnetic order, or give one to a crystal that really has none."], "caution": "Some of these results are doubtful; see the notes after them.", "structure": {"cell": {"a": 5.262, "c": 10.398}, "sites": [["Cu", "4a", 0, 0, 0], ["Fe", "4b", 0, 0, 0.5], ["S", "8d", 0.2548, 0.25, 0.125]], "relaxed_in": "r²SCAN", "starting_structure": "a measured one from the Crystallography Open Database"}, "values": {"sites": {"Cu": {"Vzz_1e21_V_per_m2": 0.87, "asymmetry": 0.0, "Vzz_axis": "along c", "isotope": "63Cu", "quadrupole_coupling_size_MHz": 4.63, "highest_NQR_line_MHz": 2.32}, "Fe": {"Vzz_1e21_V_per_m2": 0.097, "asymmetry": 0.0}, "S": {"Vzz_1e21_V_per_m2": 0.65, "asymmetry": 0.94, "isotope": "33S", "quadrupole_coupling_size_MHz": 1.09, "highest_NQR_line_MHz": 0.622}}}, "ground_state": {"method": "r²SCAN", "program": "dft", "energy_above_hull_meV_per_atom": 0, "magnetic_order": "antiferromagnetic"}, "notes_on_the_results": {"notes": ["By Löwdin's projections, Cu's d orbitals hold 9.72 electrons, and dxy + dx²−y² − (dxz + dyz)/2 − dz² is 0.00, with z along the axis of Vzz. These counts move charge from anions to cations, so they compare only between sites with like neighbours, and to about 0.03 electron. A positive imbalance makes Vzz more positive, but uneven p orbitals, which aren't counted, often outweigh it.", "Where the asymmetry is near 1, Vzz's sign and axis say little."]}, "run_times": {"this_property": ["r²SCAN single point with electric field gradients (8 atoms, 245 k-points, spin-polarised): 40 s on 4 vCPUs (AMD EPYC).", "r²SCAN single point (8 atoms, 245 k-points, spin-polarised): 42 s on 4 vCPUs (AMD EPYC).", "Together these used 5.5 vCPU-minutes."]}}